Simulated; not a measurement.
{"formula": "Na3Tm2InSe6", "space_group": "C2/m", "property": "point defect", "of": {"defect": "Zr on Tm's site"}, "method": {"name": "r²SCAN+rVV10 supercell at one k-point, searched from several starting structures in PBEsol, corrected for its size, and set against HSE06's band edges", "program": "VASP 6.6.1, with our DFT code for the band edges and the permittivity, and pydefect 0.10.1 for the correction"}, "notes": ["Charges from +1 to −1 were calculated, in a supercell of 48 atoms whose images lie 10.8 Å apart. There, at one mean-value k-point, away from Γ, VASP relaxed ten defect structures with PBEsol, and then, with r²SCAN+rVV10, the best at each charge that the defect held. A relaxation stops, often at its first step in the second functional, once it is predicted to gain under 4 meV more in the first or 8 meV in the second, and that gain is counted. One that runs out of steps may have up to 50 meV left. The size correction (after Kumagai and Oba) uses a static permittivity of 9.2 to 16.6 by axis.", "Where Zr has a partly filled d or f shell, its levels are less sure, since r²SCAN misplaces such a shell.", "Only the nearest neighbours are listed, so longer bonds may be left out.", "The remaining notes are on the crystal's structure and ground state.", "Tm is calculated as trivalent, with its 4f electrons held in the core, so their moment and levels are left out. Its PAW file is pslibrary's, regenerated with an added f projector that was set by agreement with VASP.", "Tm's empty 4f level may really lie below the conduction band, and narrow the gap.", "The gap in r²SCAN+rVV10 is typically 20 to 30% too narrow, by our tests."], "caution": "Some of these results are doubtful; see the notes after them.", "values": {"host_band_gap_eV": 2.21, "stable_charges": [1, 0], "further_charges_may_be_stable": true, "transition_levels": [{"charges": "+1/0", "above_valence_band_eV": null, "below_conduction_band_eV": null}], "formation_energy_with_fermi_level_at_valence_band_top_eV": {"+1": -1.45, "0": null}, "formation_energy_with_fermi_level_in_mid_gap_eV": -0.35, "growth_for_these_energies": {"favours_the_defect": "most", "chemical_potentials_from_elements_at_0_K_eV": {"Zr": -2.85, "Tm": -4.28}, "in_equilibrium_with": ["the phases into which the crystal would decompose, in its place", "solid NaInSe₂ from the Materials Project", "solid NaTmSe₂ (structure by analogy)", "solid InSe from the Materials Project", "solid Na₂ZrSe₃ from the Materials Project"]}, "unpaired_electrons_outside_4f_shells": {"+1": 0, "0": 1}}, "structure": {"cell": {"a": 6.973, "b": 12.076, "c": 7.272, "beta": 108.61}, "sites": [["Na", "2a", 0, 0, 0], ["Na", "4g", 0, 0.3342, 0], ["Tm", "4h", 0, 0.1667, 0.5], ["In", "2d", 0, 0.5, 0.5], ["Se", "4i", 0.247, 0, 0.7281], ["Se", "8j", 0.2409, 0.3353, 0.7289]], "relaxed_in": "r²SCAN+rVV10", "starting_structure": "a calculated one from the Alexandria database"}, "ground_state": {"method": "r²SCAN+rVV10", "program": "our DFT code", "energy_above_hull_meV_per_atom": 19, "magnetic_order_without_4f_moments": "none"}, "notes_on_the_results": {"notes": ["Aligned by the mean electrostatic potential, HSE06's valence-band top lies 0.27 eV below r²SCAN+rVV10's, and its conduction-band bottom 0.18 eV above r²SCAN+rVV10's, whose gap is 1.76 eV with the supercell's settings. The 4f electrons of Tm are held in the core, so any band edge, level or trapping that they would bring is left out. Unless it is said below, a deep level stays put while those edges move, so its depth changes by that edge's shift.", "It isn't known whether the defect can turn negative.", "At a charge of +1, it has 6 Se at 2.70 to 2.74 Å, where Tm had 6 Se at 2.82 Å. At a charge of 0 the defect has the localised electron. 31% of its orbital is on one Zr, with 23% on one In and 6% on one Tm nearby. The Zr's 6 bonds to Se, of 2.70 to 2.74 Å, change by between −0.03 and +0.05 Å. Farther out, two Se at 4.89 Å move most, by 0.10 Å.", "The competing phases have Tm only as trivalent, so a real phase with another valence could raise the defect's least cost. These energies put the crystal 19 meV per atom above its competing phases of other formulas, which is within the functional's error, so it is taken as level with them, which narrows the chemical potentials' range or fixes them.", "The following capture's numbers are only for information, and aren't settled, since the energy of one of its two charges isn't. At a charge of 0 the defect can capture a hole from the valence-band top, which frees 1.59 eV. The atoms then move, by 1.9 amu^½ Å in mass-weighted distance, and give 0.27 eV to phonons, so the emission peaks at 1.32 eV. Of that relaxation, 0.16 eV is the correction for the cell's size, mostly for the ions' polarisation beyond it. The motion and its forces are only those within the cell. By the forces that set off that motion, the phonons' mean energy is 19 meV, and so the Huang–Rhys factor is 14. That makes the band 0.17 eV wide at half its height in the cold, and 0.29 eV at 300 K. The two states' parabolas cross 1.6 eV up, which is the classical barrier to capture without light. Any error in HSE06's gap passes into these energies.", "At a charge of 0 the electron is loosely trapped. In our tests such ones came out up to 1.1 eV deeper than in HSE06, so that charge's energy and levels aren't settled.", "These numbers aren't settled, and are only for information. With the Fermi level at the valence-band top, the formation energy came out at 0.14 eV at a charge of 0 and 2.38 eV at −1. A localised carrier's energy is from an orbital of the distorted cell without it, and moves with its band edge from r²SCAN to HSE06. Counted from the valence-band top, the runs put the level (+1/0) at 1.59 eV.", "With the Fermi level less than 1.45 eV above the valence-band top its energy is below zero, so it would form until it had pushed the Fermi level back."], "on_the_method": {"known_error": "Twenty donors' levels were 0.15 eV from measured ones on average, but the seven deeper than 0.1 eV were 0.4 off and the worst 1.4; formation energies were 0.5 eV off for Schottky and Frenkel pairs, nearly all in halides, and a like calculation of neutral oxygen vacancies was 0.8 eV off."}}, "run_times": {"this_property": ["Our DFT code, r²SCAN single point, 2 runs (12 atoms): 21 s (32 k-points) and 47 s (135 k-points) on 4 vCPUs (Intel Xeon).", "Our DFT code, r²SCAN single point with band energies (12 atoms, 32 k-points, bands at 84 k-points): 12 s on 16 vCPUs (AMD EPYC).", "Our DFT code, r²SCAN single point with band energies, 3 runs (12 atoms): from 13 s (32 k-points, bands at 11 k-points) to 25 s (84 k-points, bands at 4 k-points) on 4 vCPUs (Intel Xeon), summing to 57 s.", "Our DFT code, HSE06 single point with band energies (12 atoms, 36 k-points, bands at 2 k-points): 97 s on 16 vCPUs (AMD EPYC).", "Our DFT code, r²SCAN DFPT Γ-point phonons, permittivity and Born charges with their ground state (12 atoms, 60 k-points, 320-point k-mesh for the field's response in a reduced basis): 15 min on 16 vCPUs (Intel Xeon).", "pydefect, finite-size charge corrections, 14 runs: 2 to 3 s each on 4 vCPUs (AMD EPYC), summing to 31 s.", "Its runs, timed or not, include those on the perfect crystal, and any on an element, but not those behind its hull of competing phases."]}}